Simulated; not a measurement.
{"formula": "LaRuSi", "space_group": "P4/nmm", "property": "electron–phonon coupling and superconductivity", "method": {"name": "Harmonic phonons and their coupling to the electrons by linear response in r²SCAN, without spin–orbit coupling, and then the isotropic Eliashberg equations, with an assumed μ* of 0.13, the conventional value (arXiv:cond-mat/9604124), which we take at the phonons' root mean square energy", "program": "dft", "known_error": "In our tests on 39 superconductors it gave 0.3 to 5.5 times the measured transition temperature, and typically 1.3 times, on 20 its λ was typically 1.5 times the value inferred from experiment, and a few metals that hardly superconduct, or don't, got transitions of up to 12 K."}, "notes": ["The mesh of phonons stands for a supercell 11 Å wide. The electrons' smearing of 0.4 eV, with which the phonons were calculated, can hide a weak charge-density wave. For the sums over the Fermi surface, the phonons and their coupling were interpolated onto a much denser mesh.", "Our own script gets the gap at 0 K, which is Δ and not 2Δ, from the isotropic transition by Mitrović's fit, the coherence length from that gap, and the penetration depth from λ and the plasma energy, as means over directions for a crystal without defects."], "caution": "Some of these results are doubtful; see the notes after them.", "values": {"electron_phonon_coupling_lambda": 0.51, "lambda_by_the_element_that_moves": {"La": 0.27, "Ru": 0.15, "Si": 0.09}, "three_lowest_branches_share_of_lambda_percent": 42, "most_strongly_coupled_share_of_the_zone_that_gives_half_of_lambda_percent": 44, "superconducting_temperature_K": 0.93, "superconducting_temperature_at_other_mu_star_K": {"0.10": 1.6, "0.16": 0.5}, "superconducting_temperature_anisotropic_K": 1.0, "superconducting_temperature_by_mcmillans_formula_K": 1.1, "superconducting_temperature_by_allen_and_dynes_formula_K": 1.2, "superconducting_gap_meV": 0.14, "gap_spread_percent": 48, "london_penetration_depth_nm": 69, "coherence_length_nm": 360, "sommerfeld_coefficient_with_phonon_enhancement_mJ_per_K2_per_mol_of_formula_units": 8.3, "states_of_both_spins_at_fermi_level_per_eV_per_atom": 0.77, "plasma_energy_eV": 3.5, "root_mean_square_fermi_speed_1e6_m_per_s": 0.37, "coupling_weighted_logarithmic_mean_phonon_energy_meV": 12, "coupling_weighted_root_mean_square_phonon_energy_meV": 19, "lambda_times_mean_square_phonon_energy_meV2": 180, "phonon_energy_below_which_half_of_lambda_lies_meV": 12, "highest_phonon_energy_meV": 45}, "structure": {"origin_choice": 2, "cell": {"a": 4.246, "c": 7.193}, "sites": [["La", "2c", 0.25, 0.25, 0.3132], ["Ru", "2a", 0.75, 0.25, 0], ["Si", "2c", 0.25, 0.25, 0.8374]], "relaxed_in": "r²SCAN", "starting_structure": "a measured one from the Crystallography Open Database"}, "ground_state": {"method": "r²SCAN", "program": "dft", "energy_above_hull_meV_per_atom": 0, "magnetic_order": "none"}, "notes_on_the_results": {"notes": ["The density of states is averaged over much less than 0.1 eV, and a mean over that range differs from it.", "The anisotropic transition temperature is from equations that let the gap vary over the Fermi surface, and follow the density of states away from the Fermi level. At a quarter of that temperature, the middle 90% of the states at the Fermi level have gaps of 0.11 to 0.18 meV, a spread of 48% of their mean.", "With an eighth of the points on the mesh for the Fermi surface, λ comes out 1% lower, and the transition within 0.1 K. The full mesh's density of states is within 3% of the converged one. The phonons' own mesh wasn't refined. At q = (0, 0, 0.5), q = (0.5, 0, 0.5) and q = (0.5, 0.5, 0.5) in the reciprocal axes of the cell that is given, where a distortion would double the primitive cell, the phonons are merely interpolated, so an instability there could be missed."]}, "run_times": {"this_property": ["r²SCAN single point, 2 runs (6 atoms): 6 s (64 k-points) and 12 s (640 k-points) on 4 vCPUs (AMD EPYC).", "r²SCAN relaxation (6 atoms, 294 k-points, 3 steps): 9 s on 4 vCPUs (AMD EPYC).", "r²SCAN DFPT electron–phonon coupling with its ground state, Boltzmann resistivity and Eliashberg equations (6 atoms, 216 k-points, 8-point q-mesh, 4,096-point fine k- and q-mesh): 13 min on 16 vCPUs (AMD EPYC).", "Together these used 3.5 vCPU-hours."]}}